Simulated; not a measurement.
{"formula": "Cu3B7O13I", "space_group": "F-43c", "property": "Bader charges", "method": {"name": "r²SCAN+U (U = 3 eV on Cu), with Bader's analysis of the density", "program": "our DFT code", "known_error": "In our tests on over 100 crystals, our DFT code's and VASP's mean charges of an element differed by 0.01 e in the median, and by about 0.3 e at most, in perchlorates, where our DFT code's match a calculation with all the electrons."}, "notes": ["A Bader charge is not an oxidation state: in a salt it's usually smaller, and in an alloy it also counts how the atoms share the space.", "Our own script averages the atoms' charges, and gives any maximum of the density on a bond between two like atoms of a non-metal or metalloid to those atoms.", "The values leave out spin–orbit coupling.", "The remaining notes are on the crystal's structure and ground state.", "In our tests on ten oxides and oxychlorides of divalent Cu, the gap in r²SCAN with a U missed measured ones by 0.4 eV on average, and was from 1.0 too narrow to 0.4 too wide.", "With spin–orbit coupling a gap in r²SCAN+U is usually too narrow, so it needn't be nearer the real one than the gap without.", "r²SCAN+U can choose the wrong magnetic order, or give one to a crystal that really has none."], "caution": "The crystal's structure or ground state is in some doubt; see the notes after the results.", "values": {"mean_charges_e": {"Cu": 1.26, "B": 2.43, "O": -1.56, "I": -0.54}, "mean_basin_volumes_Å3": {"Cu": 10.0, "B": 1.1, "O": 11.1, "I": 34.1}}, "structure": {"cell": {"a": 12.014}, "sites": [["Cu", "24c", 0, 0.25, 0.25], ["B", "24d", 0.25, 0, 0], ["B", "32e", 0.0807, 0.0807, 0.0807], ["O", "8a", 0, 0, 0], ["O", "96h", 0.0176, 0.0984, 0.1801], ["I", "8b", 0.25, 0.25, 0.25]], "relaxed_in": "r²SCAN+U (U = 3 eV on Cu)", "starting_structure": "a measured one from the Crystallography Open Database"}, "ground_state": {"method": "r²SCAN+U", "program": "our DFT code", "energy_above_hull_meV_per_atom": 12, "magnetic_order": "antiferromagnetic"}, "notes_on_the_results": {"notes": ["The remaining notes are on the crystal's structure and ground state.", "In rougher runs, whose k-points may differ, another magnetic order lies only 1.8 meV per Cu above the one that is given, and has a gap in r²SCAN+U that is about 0.4 eV narrower.", "The ground state's band edges weren't searched for again with spin–orbit coupling, so its gap with that may be too wide."]}, "run_times": {"this_property": ["Our DFT code, r²SCAN+U single point with Bader charges (48 atoms, 5×5×5 k-mesh, spin-polarised): 2.1 min on 16 vCPUs (AMD EPYC)."]}}